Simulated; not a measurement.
{"formula": "Y3C5", "space_group": "P4/mmm", "property": "orbital make-up of the electronic states", "method": {"name": "r²SCAN, with Löwdin's projections of the states", "program": "our DFT code", "known_error": "In our tests on 61 crystals, our DFT code and VASP agreed within 0.05 eV on a centre and 1 point on a share nine times in ten, but another choice of orbitals often changes a share by 10 to 60% of itself, and typically moves a centre by 0.1 eV, or by 0.3 for an early metal's d and 0.7 for a metal's p."}, "notes": ["Our DFT code projects the states on free atoms' orbitals, made orthogonal by Löwdin's method, and our own script averages over energy, so counts and shares are approximate.", "A shell's centre is the mean energy of the middle 80% of its filled states, over all its element's atoms, and its marks are the means around their 10% and 90% points. Its count includes its share of the bonds, so a formally empty shell has one too.", "Energies are from the Fermi level, and states are counted down to −17 eV. A shell may have gaps between its marks, so its centre is a mean and needn't be a level. Weight in a distant band can pull a mark far out, and the centre too.", "Densities of states are of both spins, and are converged to about 5%, except beside narrow peaks and in dips. Those at the Fermi level are averaged over about 0.1 eV, so beside a steep edge they take in its tail.", "The rest of the states lies in shells that aren't named, such as most elements' outer s, or in no orbital, as between the atoms. Most metals' empty p shells aren't projected on, so their neighbours' counts and shares take in part of that weight.", "The d shell of Y is wide enough to take in part of the neighbours' states, so its weight in the filled states and at the Fermi level can be too high."], "values": {"filled_shells": {"Y 4d": {"electrons_per_atom": 1.8, "centre_eV": -3.56, "lower_mark_eV": -9.4, "upper_mark_eV": -0.5}, "C 2p": {"electrons_per_atom": 3.2, "centre_eV": -4.77, "lower_mark_eV": -10.8, "upper_mark_eV": -1.5}}, "states_at_the_fermi_level_per_eV_per_atom": 0.19, "mean_states_per_eV_per_atom_in_ranges_from_the_fermi_level": {"−1.5 to 0 eV": 0.24, "−0.3 to 0 eV": 0.23, "0 to 0.3 eV": 0.17, "0 to 1.5 eV": 0.33}, "shares_at_the_fermi_level_percent": {"Y 4d": 64, "C 2p": 31, "the rest": 6}, "states_at_the_fermi_level_per_eV_per_atom_of_its_element": {"Y 4d": 0.32, "C 2p": 0.091}}, "structure": {"cell": {"a": 3.505, "c": 9.741}, "sites": [["Y", "1a", 0, 0, 0], ["Y", "2h", 0.5, 0.5, 0.3033], ["C", "1b", 0, 0, 0.5], ["C", "2g", 0, 0, 0.3626], ["C", "2h", 0.5, 0.5, 0.07]], "relaxed_in": "r²SCAN", "starting_structure": "a calculated one from the Alexandria database"}, "ground_state": {"method": "r²SCAN", "program": "our DFT code", "energy_above_hull_meV_per_atom": 93, "magnetic_order": "none"}, "notes_on_the_results": {"notes": ["Within 1.5 eV of the Fermi level the density of states, per eV and atom and averaged over about 0.1 eV, is highest (0.53) at +1.00 eV. Within 1.5 eV of the Fermi level it is lowest (0.15) at +0.30 eV."]}, "run_times": {"this_property": ["Our DFT code, r²SCAN single point with density of states (8 atoms, 400 k-points, 2,527-point k-mesh for the density of states): 10 s on 16 vCPUs (AMD EPYC)."]}}